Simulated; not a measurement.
{"formula": "LaAu3In4", "space_group": "P4/mmm", "property": "Bader charges", "method": {"name": "r²SCAN, with Bader's analysis of the density", "program": "our DFT code", "known_error": "In our tests on over 100 crystals, our DFT code's and VASP's mean charges of an element differed by 0.01 e in the median, and by about 0.3 e at most, in perchlorates, where our DFT code's match a calculation with all the electrons."}, "notes": ["A Bader charge is not an oxidation state: in a salt it's usually smaller, and in an alloy it also counts how the atoms share the space.", "Our own script averages the atoms' charges, and gives any maximum of the density on a bond between two like atoms of a non-metal or metalloid to those atoms.", "Electrons between the atoms, as in an electride, count as an atom's unless the density has a maximum there.", "The values leave out spin–orbit coupling."], "structure": {"cell": {"a": 4.527, "c": 9.305}, "sites": [["La", "1a", 0, 0, 0], ["Au", "1b", 0, 0, 0.5], ["Au", "2h", 0.5, 0.5, 0.1437], ["In", "4i", 0, 0.5, 0.3191]], "relaxed_in": "r²SCAN", "starting_structure": "a calculated one from the Alexandria database"}, "values": {"mean_charges_e": {"La": 1.68, "Au": -1.16, "In": 0.45}, "mean_basin_volumes_Å3": {"La": 24.4, "Au": 26.9, "In": 21.4}}, "ground_state": {"method": "r²SCAN", "program": "our DFT code", "energy_above_hull_meV_per_atom": 2, "magnetic_order": "none"}, "run_times": {"this_property": ["Our DFT code, r²SCAN single point with Bader charges (8 atoms, 486 k-points): 28 s on 4 vCPUs (AMD EPYC)."]}}